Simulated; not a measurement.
{"material": "amorphous Si₅₂Ca₂₉P₁₁B₈ oxide", "nominal_atomic_percent": {"B": 2.94, "Ca": 10.64, "O": 63.3, "P": 4.04, "Si": 19.08}, "how_its_cells_were_made": "The learned potential PET-MAD-S 1.6 cooled 6 melts of about 100 atoms (starting temperature 3800 to 4400 K) at 100 to 120 K/ps, with its pressure corrected to DFT's, to 45% of their starting temperature, and then to 300 K in a few ps. VASP, in r²SCAN+rVV10 without spin, then relaxed each glass's atoms and volume at 0 K. Springs kept the hot anions from pairing. So fast a quench leaves more disorder than a real glass has, and the composition may really crystallise or unmix.", "cell": "Number 2 of 6. One cell's values scatter about the glass's.", "atoms_in_the_cell": {"B": 4, "Ca": 10, "O": 64, "P": 4, "Si": 19}, "structure": {"method": "A learned potential's quench, last relaxed in r²SCAN+rVV10 by our DFT code.", "cubic_cell_side_angstrom": 11.177, "positions_angstrom": {"B": [[9.21, 3.59, 8.75], [10.67, 7.94, 8.99], [10.25, 5.52, 2.23], [2.35, 8.07, 3.36]], "Ca": [[6.45, 6.92, 6.27], [3.19, 3.77, 8.5], [4.67, 5.69, 2.96], [9.96, 0.53, 8.3], [1.17, 11.1, 3.2], [5.52, 0.95, 9.76], [3.61, 1.62, 1.54], [6.59, 10.15, 6.56], [4.65, 7.77, 8.98], [4.81, 8.73, 1.15]], "O": [[8.39, 8.85, 2.7], [8.25, 10.9, 1.1], [5.92, 5.3, 4.71], [3.27, 7.85, 4.37], [4.78, 10.51, 8.0], [1.03, 4.8, 7.65], [9.83, 11.05, 3.32], [2.68, 7.21, 2.23], [0.57, 7.2, 8.69], [5.21, 1.12, 3.32], [2.07, 3.01, 10.82], [8.25, 4.16, 5.35], [2.26, 10.49, 8.78], [1.81, 5.49, 0.42], [3.18, 3.33, 6.13], [1.35, 8.9, 3.32], [6.82, 8.08, 8.23], [1.87, 7.08, 6.43], [6.1, 4.74, 1.12], [5.72, 2.15, 0.56], [10.06, 3.18, 7.76], [4.07, 4.52, 10.62], [9.57, 4.91, 3.24], [7.93, 3.13, 8.63], [10.5, 9.73, 1.23], [6.45, 4.66, 7.1], [9.41, 7.61, 8.61], [6.03, 7.49, 2.7], [9.68, 2.38, 3.98], [5.28, 2.85, 8.61], [6.96, 2.94, 2.81], [3.04, 1.02, 6.98], [8.17, 9.17, 10.38], [6.09, 10.26, 11.16], [5.14, 6.9, 11.08], [9.65, 4.32, 9.79], [7.62, 0.77, 4.36], [9.78, 0.57, 5.98], [4.83, 10.56, 5.07], [8.19, 3.27, 0.53], [6.1, 2.65, 5.29], [1.01, 2.31, 6.73], [6.05, 9.99, 2.94], [2.18, 1.44, 4.64], [3.38, 3.92, 1.91], [1.33, 1.3, 1.43], [7.8, 0.47, 9.94], [10.82, 3.17, 0.72], [9.72, 5.47, 0.96], [7.1, 8.59, 4.99], [3.66, 10.56, 2.7], [6.4, 5.07, 9.64], [0.75, 7.76, 0.41], [4.48, 7.75, 6.69], [1.5, 10.25, 11.17], [3.49, 0.44, 10.68], [0.08, 1.31, 10.05], [0.25, 6.15, 2.48], [3.53, 9.09, 10.44], [8.49, 10.02, 7.86], [3.03, 6.07, 8.59], [2.65, 9.6, 6.4], [10.82, 9.13, 9.72], [10.84, 4.25, 5.46]], "P": [[4.86, 10.77, 3.6], [2.75, 10.37, 10.26], [2.41, 2.06, 5.97], [7.56, 10.51, 10.91]], "Si": [[6.93, 8.59, 3.41], [5.45, 5.37, 10.93], [2.81, 4.23, 0.46], [3.29, 10.66, 7.45], [6.48, 3.87, 8.54], [1.35, 6.67, 1.4], [9.58, 4.03, 0.22], [1.65, 6.33, 7.85], [9.59, 3.91, 4.48], [9.28, 0.89, 4.54], [6.53, 1.88, 3.94], [6.72, 3.19, 1.2], [8.19, 8.73, 8.73], [0.72, 2.05, 0.14], [6.64, 4.16, 5.54], [0.25, 9.21, 0.04], [0.15, 3.69, 6.88], [9.22, 10.1, 2.14], [3.1, 8.07, 5.98]]}}, "density": {"method": "The volume that VASP's r²SCAN+rVV10 gave after the learned potential's quench.", "known_error": "It was 4% from the measured density (root mean square) in 45 oxide glasses and dense films.", "g_per_cm3": 2.53}, "thermal_conductivity": {"method": "Calculated by the harmonic theory of Allen and Feldman, in r²SCAN+rVV10 without spin, by our plane-wave PAW DFT code. That relaxed the cell's atoms again at its volume, to 0.003 eV/Å, and found its force constants by perturbation theory, at 500 eV and Γ. They were interpolated to 4×4×4 wavevectors, with the long-ranged forces of the Born charges. A mode's diffusivity sums its couplings to the others by the heat flux, and we gave that sum's delta function a Gaussian's standard deviation of 1.4 meV, which is four spacings of the lower half of the modes. The modes have Bose–Einstein statistics, and the structure is frozen at every temperature. Anharmonicity, the long free paths of sound waves, any electrons' heat and a film's interfaces are left out.", "known_error": "It usually reads low, and it failed its check on films. For about 55 bulk oxide glasses at room temperature, it gave a median 0.8 of the measured value, and 0.65 to 1.1 for eight in ten. About a quarter of those were measured as diffusivities, which we multiplied by our own heat capacities. For 19 oxide and nitride films the median was 0.8 too, but that range was 0.5 to 1.6, and it predicted the changes between one laboratory's films no better than assuming none. In–Zn and In–Ga–Zn oxides read 0.45 to 0.75, and no oxide of Hf or Zr could be checked. Other temperatures are nearly unchecked, and the cold values can be much lower still, as Si₃N₄'s was at 100 K.", "at_300_k_w_per_m_k": 0.799, "along_x_y_and_z_at_300_k_w_per_m_k": [0.799, 0.721, 0.878], "by_temperature_w_per_m_k": {"100 K": 0.439, "150 K": 0.587, "200 K": 0.683, "250 K": 0.75, "300 K": 0.799, "400 K": 0.866, "500 K": 0.908, "600 K": 0.935}}, "dielectric_response": {"method": "Perturbation theory in r²SCAN+rVV10 by our DFT code, on a shifted 2×2×2 mesh, with the ions' part from the harmonic modes at Γ. One soft mode can dominate that part in a cell.", "known_error": "These weren't themselves checked against measurements. In 356 oxide cells both constants were a median 2% above those of a method in VASP, whose static constant erred by about 25% against measured oxides. That one was 1.6 to 1.8 times too high for five of nine films with much La or Zr, and only 0.4 to 0.6 of the four highest measured constants, those of Nb₂O₅, SrTa₂O₆, LaLuO₃ and a bismuth borate.", "electronic_dielectric_constant": 2.42, "static_dielectric_constant": 6.2, "mean_born_charges_e": {"B": 2.25, "Ca": 2.36, "O": -1.67, "P": 3.36, "Si": 3.21}}, "run_times": ["r²SCAN+rVV10 relaxation, perturbation theory with a field and Allen–Feldman sums in our DFT code (101 atoms): 452 s on 16 vCPUs (AMD EPYC)."]}